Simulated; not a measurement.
{"formula": "C4H8N12O6", "space_group": "P2_1/c", "property": "electric field gradients and quadrupole couplings", "method": {"name": "r²SCAN+rVV10", "program": "dft", "known_error": "In our tests on 74 crystals, 83 quadrupole couplings of various elements lay typically 10% from the measured ones, and within 25% four times in five, though small ones can be far off."}, "notes": ["The gradients are for atoms at rest. Vzz is the tensor's principal value of largest size. A coupling is the size of eQVzz/h, for the isotope's tabulated quadrupole moment Q (Stone, IAEA, INDC(NDS)-0833, 2021). A site's number counts its element's sites in the structure's order.", "Our tests had no ²H, and no ¹⁴N in a molecule. Where water or a CH₃, NH₃ or NH₄ group turns, a measured coupling is an average, and can be far smaller.", "The remaining notes are on the crystal's structure and ground state.", "In a crystal of molecules, the gap in r²SCAN+rVV10 was typically 35 to 45% narrower than by G₀W₀ in our tests."], "caution": "Some of these results are doubtful; see the notes after them.", "values": {"sites": {"C1": {"Vzz_1e21_V_per_m2": -3.02, "asymmetry": 0.44}, "C2": {"Vzz_1e21_V_per_m2": -1.43, "asymmetry": 0.51}, "H1": {"Vzz_1e21_V_per_m2": 2.7, "asymmetry": 0.08, "isotope": "2H", "quadrupole_coupling_size_MHz": 0.187, "highest_NQR_line_MHz": 0.143}, "H2": {"Vzz_1e21_V_per_m2": 2.92, "asymmetry": 0.16, "isotope": "2H", "quadrupole_coupling_size_MHz": 0.202, "highest_NQR_line_MHz": 0.159}, "H3": {"Vzz_1e21_V_per_m2": 2.95, "asymmetry": 0.18, "isotope": "2H", "quadrupole_coupling_size_MHz": 0.204, "highest_NQR_line_MHz": 0.162}, "H4": {"Vzz_1e21_V_per_m2": 3.08, "asymmetry": 0.14, "isotope": "2H", "quadrupole_coupling_size_MHz": 0.213, "highest_NQR_line_MHz": 0.167}, "O1": {"Vzz_1e21_V_per_m2": 21.4, "asymmetry": 0.83, "isotope": "17O", "quadrupole_coupling_size_MHz": 13.3, "highest_NQR_line_MHz": 3.6}, "O2": {"Vzz_1e21_V_per_m2": 21.5, "asymmetry": 0.73, "isotope": "17O", "quadrupole_coupling_size_MHz": 13.3, "highest_NQR_line_MHz": 3.68}, "O3": {"Vzz_1e21_V_per_m2": 21.3, "asymmetry": 0.91, "isotope": "17O", "quadrupole_coupling_size_MHz": 13.2, "highest_NQR_line_MHz": 3.54}, "N1": {"Vzz_1e21_V_per_m2": -9.64, "asymmetry": 0.49, "Vzz_axis": "at 43° to its shortest bond (to N)", "isotope": "14N", "quadrupole_coupling_size_MHz": 4.76, "highest_NQR_line_MHz": 4.15}, "N2": {"Vzz_1e21_V_per_m2": -8.47, "asymmetry": 0.48, "Vzz_axis": "at 89° to its shortest bond (to N)", "isotope": "14N", "quadrupole_coupling_size_MHz": 4.19, "highest_NQR_line_MHz": 3.65}, "N3": {"Vzz_1e21_V_per_m2": -9.73, "asymmetry": 0.62, "Vzz_axis": "at 35° to its shortest bond (to C)", "isotope": "14N", "quadrupole_coupling_size_MHz": 4.81, "highest_NQR_line_MHz": 4.36}, "N4": {"Vzz_1e21_V_per_m2": -8.23, "asymmetry": 0.75, "Vzz_axis": "at 89° to the line to its nearest atom, an H", "isotope": "14N", "quadrupole_coupling_size_MHz": 4.07, "highest_NQR_line_MHz": 3.81}, "N5": {"Vzz_1e21_V_per_m2": -6.63, "asymmetry": 0.66, "Vzz_axis": "at 89° to the line to its nearest atom, an H", "isotope": "14N", "quadrupole_coupling_size_MHz": 3.28, "highest_NQR_line_MHz": 3.0}, "N6": {"Vzz_1e21_V_per_m2": 0.28, "asymmetry": 0.32, "Vzz_axis": "at 41° to its shortest bond (to O)", "isotope": "14N", "quadrupole_coupling_size_MHz": 0.136, "highest_NQR_line_MHz": 0.113}}}, "structure": {"cell": {"a": 7.219, "b": 8.819, "c": 9.967, "beta": 118.04}, "sites": [["C", "4e", 0.0212, 0.213, 0.4661], ["C", "4e", 0.2187, 0.1752, 0.8766], ["H", "4e", 0.0839, 0.6992, 0.9854], ["H", "4e", 0.3068, 0.1049, 0.3329], ["H", "4e", 0.2938, 0.5416, 0.3606], ["H", "4e", 0.4134, 0.0928, 0.797], ["O", "4e", 0.2848, 0.7469, 0.8798], ["O", "4e", 0.3936, 0.5698, 0.7805], ["O", "4e", 0.4886, 0.2017, 0.1989], ["N", "4e", 0.0542, 0.0029, 0.9665], ["N", "4e", 0.0855, 0.1477, 0.937], ["N", "4e", 0.1028, 0.1048, 0.4242], ["N", "4e", 0.2236, 0.1735, 0.3684], ["N", "4e", 0.3139, 0.4303, 0.3408], ["N", "4e", 0.3965, 0.7053, 0.8212]], "relaxed_in": "r²SCAN+rVV10", "starting_structure": "a measured one from the Crystallography Open Database"}, "ground_state": {"method": "r²SCAN+rVV10", "program": "dft", "energy_above_hull_meV_per_atom": 501, "magnetic_order": "none"}, "notes_on_the_results": {"notes": ["By Löwdin's projections, N1's p orbital along the axis of Vzz holds 1.46 electrons, and the two across it 1.04 each on average; N2's p orbital along the axis of Vzz holds 1.51 electrons, and the two across it 1.13 each on average; N3's p orbital along the axis of Vzz holds 1.54 electrons, and the two across it 1.08 each on average. These counts move charge from anions to cations, so they compare only between sites with like neighbours, and to about 0.03 electron. In our tests such counts followed large changes of a gradient, but not always those of about 10%.", "Where the asymmetry is near 1, Vzz's sign and axis say little.", "The remaining notes are on the crystal's structure and ground state.", "Its volume ends 7% smaller than in the measured structure from which it began. The calculation leaves out thermal and zero-point expansion."]}, "run_times": {"this_property": ["r²SCAN+rVV10 single point with electric field gradients (60 atoms, 72 k-points): 29 s on 16 vCPUs (Intel Xeon).", "r²SCAN+rVV10 single point (60 atoms, 72 k-points): 31 s on 16 vCPUs (AMD EPYC).", "Together these used 16 vCPU-minutes."]}}